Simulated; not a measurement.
{"material": "amorphous Al₀.₈Ge₀.₂O₁.₆ on 4H-SiC", "family": "amorphous insulators on GaN and silicon carbide", "design": {"channel": "4H-SiC", "host": "Al", "guest": "Ge", "share": 0.2, "nitrogen": 0}, "what": "one periodic stack of amorphous Al₀.₈Ge₀.₂O₁.₆ and 4H-SiC(0001), with two interfaces", "formula": "Al36C120Ge9H24O84Si120", "method": "Quenched from the melt with the learned potential PET-MAD, and partly relaxed in r²SCAN with the channel's inner planes held. The barriers use this stack's line-up, HSE06 edges for the channel, and dielectric-dependent PBE0 edges for the vibrating glass. The channel is two mirrored halves, whose backs are capped with hydrogen and face each other across a gap.", "check_against_measurements": {"summary": "Barriers for holes were compared with 18 photoemission values from three groups, mostly of simple oxides on GaN. A change of insulator within one group's values was 0.63 eV off, against 1.03 eV for predicting no change, but among the metal oxides alone it was hardly better than predicting no change. Barriers for electrons failed the same check (1.6 eV off, no better than no change), and oxynitrides, the interface's own dipole and the other properties are unchecked.", "properties": {"barrier for holes": {"bar": "missed, with an error in a change of 0.63 eV, where 0.5 was allowed and predicting no change gives 1.03", "least_change_taken_as_resolved": "0.65 eV"}}, "failed": {"barrier for electrons": "an error in a change of 1.63 eV, against a bar of 0.50 and 1.60 for predicting no change"}}, "known_limit": "Against 12 measured cases on GaN and SiC, ten of this method's conduction edges were within about 0.8 eV, as often high as low. MgO's was about 3 eV too low, and that of an oxide of Al and Ti 1.5 eV too high. So a change in the barrier for electrons between insulators was no better than predicting none.", "caveats": ["By our own rule, a cell is partly crystallised if its cations' strongest Bragg peak is over half a perfect crystal's. Glassy ones have 0.15 to 0.4 of it, and some lie between.", "The hybrid's gaps of these glasses can miss those of real films by about 2 eV either way. Silica's is 9.9 eV against a measured 8.9 (Afanas'ev and Stesmans, 2000), and MgO's barriers on GaN are 2.3 eV for holes and 0.1 for electrons, against a measured 1.2 and 2.8 (Supardan and colleagues, 2019)."], "against_photoemission": "This very pair wasn't compared. In the check's Al₂O₃ on 4H-SiC, the insulator's conduction edge over the channel's valence edge is 0.82 eV below one group's measured value, and the barrier for holes is 0.71 eV above one group's measured value. This design may miss by another amount.", "quench_ps": 14.1, "partly_crystallised": false, "strongest_bragg_peak_of_the_cations": 0.241, "barriers_ev": {"electrons": 1.532, "holes": 2.124}, "r2scan_gap_at_one_k_point_ev": 0.029, "largest_force_left_ev_angstrom": 0.108, "structure_from_learned_potential": {"lattice_angstrom": [[9.228, 5.328, 0.0], [-9.228, 5.328, 0.0], [0.0, 0.0, 44.706]], "sites_fractional": [["Si", 0.0009, 0.4986, 0.615], ["Si", 0.1692, 0.8402, 0.6138], ["Si", 0.9995, 0.0018, 0.6132], ["Si", 0.1749, 0.3392, 0.6142], ["Si", 0.3328, 0.6665, 0.6158], ["Si", 0.3319, 0.1702, 0.6132], ["Si", 0.5038, 0.5007, 0.613], ["Si", 0.6649, 0.8329, 0.6117], ["Si", 0.4993, 1.0, 0.6116], ["Si", 0.669, 0.3358, 0.6132], ["Si", 0.836, 0.67, 0.6134], ["Si", 0.8286, 0.1646, 0.6136], ["C", 0.1663, 0.6687, 0.6005], ["C", 0.3349, 0.0039, 0.5985], ["C", 0.1653, 0.1676, 0.5986], ["C", 0.3385, 0.5051, 0.5988], ["C", 0.4987, 0.8329, 0.5985], ["C", 0.5013, 0.3331, 0.5986], ["C", 0.6691, 0.6683, 0.5986], ["C", 0.8326, 0.0009, 0.5988], ["C", 0.666, 0.1681, 0.5984], ["C", 0.8359, 0.5026, 0.5992], ["C", 0.0013, 0.8359, 0.599], ["C", 0.0004, 0.3319, 0.6003], ["Si", 0.1664, 0.6667, 0.5579], ["Si", 0.3335, 0.0008, 0.5567], ["Si", 0.1662, 0.1669, 0.5569], ["Si", 0.3342, 0.5014, 0.5572], ["Si", 0.4991, 0.8323, 0.5568], ["Si", 0.4999, 0.3329, 0.5569], ["Si", 0.6667, 0.6667, 0.5568], ["Si", 0.8336, 0.0007, 0.5568], ["Si", 0.6665, 0.1671, 0.5566], ["Si", 0.8341, 0.5007, 0.5572], ["Si", 0.0002, 0.8335, 0.557], ["Si", 0.0002, 0.333, 0.5577], ["C", 0.1667, 0.5, 0.5427], ["C", 0.3333, 0.8333, 0.5427], ["C", 0.1667, 1.0, 0.5427], ["C", 0.3333, 0.3333, 0.5427], ["C", 0.5, 0.6667, 0.5427], ["C", 0.5, 0.1667, 0.5427], ["C", 0.6667, 0.5, 0.5427], ["C", 0.8333, 0.8333, 0.5427], ["C", 0.6667, 1.0, 0.5427], ["C", 0.8333, 0.3333, 0.5427], ["C", 0.0, 0.6667, 0.5427], ["C", 0.0, 0.1667, 0.5427], ["Si", 0.1667, 0.5, 0.5003], ["Si", 0.3333, 0.8333, 0.5003], ["Si", 0.1667, 1.0, 0.5003], ["Si", 0.3333, 0.3333, 0.5003], ["Si", 0.5, 0.6667, 0.5003], ["Si", 0.5, 0.1667, 0.5003], ["Si", 0.6667, 0.5, 0.5003], ["Si", 0.8333, 0.8333, 0.5003], ["Si", 0.6667, 1.0, 0.5003], ["Si", 0.8333, 0.3333, 0.5003], ["Si", 0.0, 0.6667, 0.5003], ["Si", 0.0, 0.1667, 0.5003], ["C", 0.1667, 0.6667, 0.4862], ["C", 0.3333, 0.0, 0.4862], ["C", 0.1667, 0.1667, 0.4862], ["C", 0.3333, 0.5, 0.4862], ["C", 0.5, 0.8333, 0.4862], ["C", 0.5, 0.3333, 0.4862], ["C", 0.6667, 0.6667, 0.4862], ["C", 0.8333, 0.0, 0.4862], ["C", 0.6667, 0.1667, 0.4862], ["C", 0.8333, 0.5, 0.4862], ["C", 0.0, 0.8333, 0.4862], ["C", 0.0, 0.3333, 0.4862], ["Si", 0.1667, 0.6667, 0.444], ["Si", 0.3333, 0.0, 0.444], ["Si", 0.1667, 0.1667, 0.444], ["Si", 0.3333, 0.5, 0.444], ["Si", 0.5, 0.8333, 0.444], ["Si", 0.5, 0.3333, 0.444], ["Si", 0.6667, 0.6667, 0.444], ["Si", 0.8333, 0.0, 0.444], ["Si", 0.6667, 0.1667, 0.444], ["Si", 0.8333, 0.5, 0.444], ["Si", 0.0, 0.8333, 0.444], ["Si", 0.0, 0.3333, 0.444], ["C", 1.0, 0.5, 0.4301], ["C", 0.1667, 0.8333, 0.4301], ["C", 0.0, 0.0, 0.4301], ["C", 0.1667, 0.3333, 0.4301], ["C", 0.3333, 0.6667, 0.4301], ["C", 0.3333, 0.1667, 0.4301], ["C", 0.5, 0.5, 0.4301], ["C", 0.6667, 0.8333, 0.4301], ["C", 0.5, 1.0, 0.4301], ["C", 0.6667, 0.3333, 0.4301], ["C", 0.8333, 0.6667, 0.4301], ["C", 0.8333, 0.1667, 0.4301], ["Si", 1.0, 0.5, 0.3877], ["Si", 0.1667, 0.8333, 0.3877], ["Si", 0.0, 0.0, 0.3877], ["Si", 0.1667, 0.3333, 0.3877], ["Si", 0.3333, 0.6667, 0.3877], ["Si", 0.3333, 0.1667, 0.3877], ["Si", 0.5, 0.5, 0.3877], ["Si", 0.6667, 0.8333, 0.3877], ["Si", 0.5, 1.0, 0.3877], ["Si", 0.6667, 0.3333, 0.3877], ["Si", 0.8333, 0.6667, 0.3877], ["Si", 0.8333, 0.1667, 0.3877], ["C", 0.1667, 0.6667, 0.3736], ["C", 0.3333, 0.0, 0.3736], ["C", 0.1667, 0.1667, 0.3736], ["C", 0.3333, 0.5, 0.3736], ["C", 0.5, 0.8333, 0.3736], ["C", 0.5, 0.3333, 0.3736], ["C", 0.6667, 0.6667, 0.3736], ["C", 0.8333, 0.0, 0.3736], ["C", 0.6667, 0.1667, 0.3736], ["C", 0.8333, 0.5, 0.3736], ["C", 0.0, 0.8333, 0.3736], ["C", 0.0, 0.3333, 0.3736], ["H", 0.1667, 0.6667, 0.3497], ["H", 0.3333, 0.0, 0.3497], ["H", 0.1667, 0.1667, 0.3497], ["H", 0.3333, 0.5, 0.3497], ["H", 0.5, 0.8333, 0.3497], ["H", 0.5, 0.3333, 0.3497], ["H", 0.6667, 0.6667, 0.3497], ["H", 0.8333, 0.0, 0.3497], ["H", 0.6667, 0.1667, 0.3497], ["H", 0.8333, 0.5, 0.3497], ["H", 0.0, 0.8333, 0.3497], ["H", 0.0, 0.3333, 0.3497], ["Si", 0.0024, 0.4999, 0.0], ["Si", 0.1658, 0.8322, 0.0007], ["Si", 0.0053, 0.0014, 0.9986], ["Si", 0.1611, 0.3307, 0.0006], ["Si", 0.332, 0.6643, 0.0002], ["Si", 0.3299, 0.1715, 0.9998], ["Si", 0.4999, 0.5033, 0.9998], ["Si", 0.6609, 0.8365, 0.9966], ["Si", 0.5001, 0.003, 0.9991], ["Si", 0.6614, 0.3334, 1.0], ["Si", 0.8328, 0.671, 0.9995], ["Si", 0.8311, 0.1705, 0.9994], ["C", 0.1673, 0.6669, 0.0145], ["C", 0.3324, 0.0032, 0.0129], ["C", 0.1647, 0.1677, 0.0148], ["C", 0.331, 0.4986, 0.0139], ["C", 0.4963, 0.8341, 0.0136], ["C", 0.4981, 0.3361, 0.0145], ["C", 0.6651, 0.6708, 0.0131], ["C", 0.8336, 0.001, 0.0115], ["C", 0.6645, 0.1682, 0.0143], ["C", 0.8326, 0.5007, 0.0126], ["C", 0.0007, 0.8348, 0.0147], ["C", 0.9979, 0.3334, 0.015], ["Si", 0.1669, 0.6667, 0.0565], ["Si", 0.3333, 0.0007, 0.0558], ["Si", 0.1661, 0.1666, 0.0564], ["Si", 0.333, 0.4998, 0.0562], ["Si", 0.4995, 0.8335, 0.0558], ["Si", 0.4997, 0.3339, 0.0563], ["Si", 0.6664, 0.668, 0.0556], ["Si", 0.8333, 0.9997, 0.0549], ["Si", 0.6663, 0.1668, 0.0562], ["Si", 0.8332, 0.5, 0.0556], ["Si", 1.0, 0.8338, 0.0563], ["Si", 0.9994, 0.3331, 0.0566], ["C", 0.1667, 0.5, 0.0703], ["C", 0.3333, 0.8333, 0.0703], ["C", 0.1667, 1.0, 0.0703], ["C", 0.3333, 0.3333, 0.0703], ["C", 0.5, 0.6667, 0.0703], ["C", 0.5, 0.1667, 0.0703], ["C", 0.6667, 0.5, 0.0703], ["C", 0.8333, 0.8333, 0.0703], ["C", 0.6667, 1.0, 0.0703], ["C", 0.8333, 0.3333, 0.0703], ["C", 0.0, 0.6667, 0.0703], ["C", 0.0, 0.1667, 0.0703], ["Si", 0.1667, 0.5, 0.1126], ["Si", 0.3333, 0.8333, 0.1126], ["Si", 0.1667, 1.0, 0.1126], ["Si", 0.3333, 0.3333, 0.1126], ["Si", 0.5, 0.6667, 0.1126], ["Si", 0.5, 0.1667, 0.1126], ["Si", 0.6667, 0.5, 0.1126], ["Si", 0.8333, 0.8333, 0.1126], ["Si", 0.6667, 1.0, 0.1126], ["Si", 0.8333, 0.3333, 0.1126], ["Si", 0.0, 0.6667, 0.1126], ["Si", 0.0, 0.1667, 0.1126], ["C", 0.1667, 0.6667, 0.1267], ["C", 0.3333, 0.0, 0.1267], ["C", 0.1667, 0.1667, 0.1267], ["C", 0.3333, 0.5, 0.1267], ["C", 0.5, 0.8333, 0.1267], ["C", 0.5, 0.3333, 0.1267], ["C", 0.6667, 0.6667, 0.1267], ["C", 0.8333, 0.0, 0.1267], ["C", 0.6667, 0.1667, 0.1267], ["C", 0.8333, 0.5, 0.1267], ["C", 0.0, 0.8333, 0.1267], ["C", 0.0, 0.3333, 0.1267], ["Si", 0.1667, 0.6667, 0.169], ["Si", 0.3333, 0.0, 0.169], ["Si", 0.1667, 0.1667, 0.169], ["Si", 0.3333, 0.5, 0.169], ["Si", 0.5, 0.8333, 0.169], ["Si", 0.5, 0.3333, 0.169], ["Si", 0.6667, 0.6667, 0.169], ["Si", 0.8333, 0.0, 0.169], ["Si", 0.6667, 0.1667, 0.169], ["Si", 0.8333, 0.5, 0.169], ["Si", 0.0, 0.8333, 0.169], ["Si", 0.0, 0.3333, 0.169], ["C", 1.0, 0.5, 0.1829], ["C", 0.1667, 0.8333, 0.1829], ["C", 0.0, 0.0, 0.1829], ["C", 0.1667, 0.3333, 0.1829], ["C", 0.3333, 0.6667, 0.1829], ["C", 0.3333, 0.1667, 0.1829], ["C", 0.5, 0.5, 0.1829], ["C", 0.6667, 0.8333, 0.1829], ["C", 0.5, 1.0, 0.1829], ["C", 0.6667, 0.3333, 0.1829], ["C", 0.8333, 0.6667, 0.1829], ["C", 0.8333, 0.1667, 0.1829], ["Si", 1.0, 0.5, 0.2253], ["Si", 0.1667, 0.8333, 0.2253], ["Si", 0.0, 0.0, 0.2253], ["Si", 0.1667, 0.3333, 0.2253], ["Si", 0.3333, 0.6667, 0.2253], ["Si", 0.3333, 0.1667, 0.2253], ["Si", 0.5, 0.5, 0.2253], ["Si", 0.6667, 0.8333, 0.2253], ["Si", 0.5, 1.0, 0.2253], ["Si", 0.6667, 0.3333, 0.2253], ["Si", 0.8333, 0.6667, 0.2253], ["Si", 0.8333, 0.1667, 0.2253], ["C", 0.1667, 0.6667, 0.2394], ["C", 0.3333, 0.0, 0.2394], ["C", 0.1667, 0.1667, 0.2394], ["C", 0.3333, 0.5, 0.2394], ["C", 0.5, 0.8333, 0.2394], ["C", 0.5, 0.3333, 0.2394], ["C", 0.6667, 0.6667, 0.2394], ["C", 0.8333, 0.0, 0.2394], ["C", 0.6667, 0.1667, 0.2394], ["C", 0.8333, 0.5, 0.2394], ["C", 0.0, 0.8333, 0.2394], ["C", 0.0, 0.3333, 0.2394], ["H", 0.1667, 0.6667, 0.2633], ["H", 0.3333, 0.0, 0.2633], ["H", 0.1667, 0.1667, 0.2633], ["H", 0.3333, 0.5, 0.2633], ["H", 0.5, 0.8333, 0.2633], ["H", 0.5, 0.3333, 0.2633], ["H", 0.6667, 0.6667, 0.2633], ["H", 0.8333, 0.0, 0.2633], ["H", 0.6667, 0.1667, 0.2633], ["H", 0.8333, 0.5, 0.2633], ["H", 0.0, 0.8333, 0.2633], ["H", 0.0, 0.3333, 0.2633], ["O", 0.4141, 0.535, 0.697], ["Al", 0.1651, 0.0539, 0.6755], ["Al", 0.8392, 0.838, 0.6775], ["O", 0.3297, 0.6747, 0.6515], ["Al", 0.0381, 0.9627, 0.7364], ["Al", 0.8094, 0.727, 0.892], ["O", 0.4612, 0.8456, 0.6938], ["O", 0.7144, 0.6604, 0.6966], ["O", 0.9731, 0.0165, 0.7885], ["Al", 0.9882, 0.3287, 0.9407], ["Ge", 0.5737, 0.2741, 0.8326], ["O", 0.5862, 0.1652, 0.8603], ["O", 0.6349, 0.8414, 0.9613], ["O", 0.4934, 0.9858, 0.6484], ["O", 0.1669, 0.5086, 0.9162], ["O", 0.9734, 0.6672, 0.8058], ["O", 0.2004, 0.2215, 0.6954], ["O", 0.5182, 0.4865, 0.6487], ["O", 0.4933, 0.4981, 0.963], ["Al", 0.477, 0.3354, 0.9422], ["Al", 0.3621, 0.5321, 0.9342], ["O", 0.7251, 0.9852, 0.8153], ["Al", 0.1192, 0.5052, 0.8768], ["Al", 0.3545, 0.3693, 0.673], ["O", 0.1543, 0.8118, 0.9641], ["O", 0.3273, 0.0355, 0.6949], ["O", 0.1895, 0.7181, 0.695], ["O", 0.3933, 0.2352, 0.8536], ["Ge", 0.7901, 0.1468, 0.7977], ["O", 0.2355, 0.6691, 0.8575], ["Ge", 0.9429, 0.614, 0.7677], ["O", 0.2636, 0.9519, 0.8743], ["O", 0.4355, 0.801, 0.7986], ["O", 0.8322, 0.789, 0.8202], ["Al", 0.6464, 0.187, 0.9374], ["O", 0.1565, 0.3485, 0.7508], ["Al", 0.1719, 0.1917, 0.9358], ["O", 0.0211, 0.6647, 0.9212], ["O", 0.5145, 0.0137, 0.9626], ["O", 0.1421, 0.3168, 0.9639], ["Al", 0.0861, 0.2876, 0.7123], ["O", 0.9946, 0.9917, 0.6499], ["O", 0.6924, 0.246, 0.8035], ["Ge", 0.5621, 0.5852, 0.7246], ["Al", 0.102, 0.1829, 0.7714], ["O", 0.6852, 0.4617, 0.8341], ["O", 0.7314, 0.5456, 0.9032], ["Al", 0.1738, 0.665, 0.9399], ["O", 0.8208, 0.0886, 0.8661], ["O", 0.5028, 0.8746, 0.8674], ["O", 0.2164, 0.5242, 0.8019], ["O", 0.7674, 0.4797, 0.7612], ["O", 0.8306, 0.1966, 0.9635], ["O", 0.6337, 0.9196, 0.7469], ["O", 0.3405, 0.3631, 0.9217], ["Al", 0.3201, 0.6401, 0.6966], ["Al", 0.1947, 0.5248, 0.7613], ["O", 0.2103, 0.3588, 0.6488], ["Al", 0.5276, 0.7192, 0.8745], ["O", 0.0587, 0.5663, 0.7526], ["O", 0.845, 0.6904, 0.9639], ["O", 0.1998, 0.0964, 0.905], ["Al", 0.6923, 0.2947, 0.7642], ["Al", 0.1364, 0.3557, 0.8204], ["O", 0.9768, 0.7993, 0.7597], ["O", 0.1739, 0.9644, 0.8136], ["O", 0.3166, 0.1771, 0.6493], ["Al", 0.7943, 0.071, 0.7287], ["Ge", 0.4969, 0.1847, 0.7048], ["O", 0.5077, 0.2212, 0.9163], ["O", 0.0307, 0.499, 0.964], ["Al", 0.8043, 0.2895, 0.677], ["O", 0.9737, 0.2638, 0.8012], ["Al", 0.0813, 0.9324, 0.8813], ["O", 0.8292, 0.338, 0.9216], ["Al", 0.5163, 0.8678, 0.9356], ["Al", 0.037, 0.5486, 0.6891], ["O", 0.9002, 0.2371, 0.704], ["Al", 0.0016, 0.8177, 0.9454], ["Al", 0.6476, 0.0543, 0.8752], ["O", 0.9441, 0.7417, 0.8656], ["O", 0.3621, 0.9321, 0.756], ["Ge", 0.8723, 0.5059, 0.9047], ["O", 0.1446, 0.4714, 0.7007], ["O", 0.9463, 0.483, 0.8717], ["O", 0.0254, 0.2105, 0.9164], ["O", 0.35, 0.6652, 0.742], ["O", 0.6314, 0.3207, 0.9635], ["O", 0.3249, 0.1933, 0.9635], ["O", 0.8302, 0.6742, 0.65], ["Al", 0.8214, 0.9363, 0.8421], ["O", 0.015, 0.9104, 0.6988], ["O", 0.7942, 0.1503, 0.6497], ["Al", 0.3244, 0.8289, 0.8797], ["O", 0.4377, 0.6014, 0.846], ["O", 0.7641, 0.9531, 0.6954], ["O", 0.627, 0.0372, 0.9143], ["O", 0.5249, 0.3565, 0.6941], ["O", 0.4875, 0.6877, 0.9131], ["O", 0.9737, 0.0912, 0.7368], ["Al", 0.0012, 0.1731, 0.8782], ["Al", 0.3621, 0.0854, 0.7671], ["O", 0.1862, 0.874, 0.6495], ["O", 0.9926, 0.478, 0.6509], ["Ge", 0.9975, 0.8737, 0.7992], ["O", 0.2058, 0.0912, 0.7547], ["O", 0.7788, 0.1882, 0.7584], ["O", 0.0171, 0.0326, 0.8581], ["O", 0.2134, 0.2573, 0.806], ["O", 0.3244, 0.6501, 0.9627], ["O", 0.8419, 0.4666, 0.6942], ["O", 0.3297, 0.8095, 0.919], ["Al", 0.8442, 0.6302, 0.8348], ["O", 0.04, 0.0016, 0.9626], ["Al", 0.7037, 0.505, 0.6745], ["Al", 0.3487, 0.6679, 0.8248], ["Al", 0.3175, 0.8738, 0.6757], ["O", 0.7169, 0.7967, 0.8714], ["O", 0.6874, 0.3477, 0.6496], ["Ge", 0.6238, 0.9538, 0.673], ["Ge", 0.4574, 0.8395, 0.7605], ["Al", 0.3719, 0.1414, 0.8883], ["O", 0.5216, 0.2131, 0.7448], ["Al", 0.2742, 0.15, 0.8229], ["O", 0.9497, 0.8669, 0.9121], ["O", 0.6351, 0.1458, 0.6948], ["O", 0.1098, 0.348, 0.8595], ["O", 0.4338, 0.189, 0.8014], ["O", 0.6688, 0.8381, 0.6484]]}, "structure_after_r2scan": {"lattice_angstrom": [[9.228, 5.328, 0.0], [-9.228, 5.328, 0.0], [0.0, 0.0, 44.706]], "sites_fractional": [["Si", 0.0021, 0.4975, 0.6151], ["Si", 0.1703, 0.8398, 0.6144], ["Si", 1.0, 0.0, 0.6142], ["Si", 0.1723, 0.3378, 0.6135], ["Si", 0.3342, 0.6667, 0.6159], ["Si", 0.3325, 0.1698, 0.6135], ["Si", 0.5028, 0.4996, 0.6128], ["Si", 0.6654, 0.8317, 0.6121], ["Si", 0.4997, 0.9992, 0.6119], ["Si", 0.6704, 0.3356, 0.6135], ["Si", 0.8365, 0.6685, 0.6136], ["Si", 0.8288, 0.163, 0.6135], ["C", 0.166, 0.6673, 0.6007], ["C", 0.3346, 0.0027, 0.5989], ["C", 0.1643, 0.1653, 0.5989], ["C", 0.3366, 0.5029, 0.5985], ["C", 0.4988, 0.8316, 0.5986], ["C", 0.5013, 0.3312, 0.5987], ["C", 0.6685, 0.6664, 0.5989], ["C", 0.8331, 0.999, 0.5992], ["C", 0.6654, 0.1669, 0.5987], ["C", 0.8362, 0.5012, 0.5994], ["C", 0.0014, 0.8341, 0.5995], ["C", 0.9988, 0.3299, 0.5999], ["Si", 0.1668, 0.667, 0.5579], ["Si", 0.3339, 0.0012, 0.5569], ["Si", 0.1662, 0.1667, 0.557], ["Si", 0.3346, 0.5016, 0.557], ["Si", 0.4996, 0.8327, 0.5569], ["Si", 0.5004, 0.333, 0.5569], ["Si", 0.6671, 0.6668, 0.5569], ["Si", 0.8342, 0.0007, 0.557], ["Si", 0.6666, 0.1673, 0.5568], ["Si", 0.8346, 0.5009, 0.5572], ["Si", 0.0007, 0.8337, 0.5572], ["Si", 0.0001, 0.3329, 0.5574], ["C", 0.1667, 0.5, 0.5427], ["C", 0.3333, 0.8333, 0.5427], ["C", 0.1667, 1.0, 0.5427], ["C", 0.3333, 0.3333, 0.5427], ["C", 0.5, 0.6667, 0.5427], ["C", 0.5, 0.1667, 0.5427], ["C", 0.6667, 0.5, 0.5427], ["C", 0.8333, 0.8333, 0.5427], ["C", 0.6667, 1.0, 0.5427], ["C", 0.8333, 0.3333, 0.5427], ["C", 0.0, 0.6667, 0.5427], ["C", 0.0, 0.1667, 0.5427], ["Si", 0.1667, 0.5, 0.5003], ["Si", 0.3333, 0.8333, 0.5003], ["Si", 0.1667, 1.0, 0.5003], ["Si", 0.3333, 0.3333, 0.5003], ["Si", 0.5, 0.6667, 0.5003], ["Si", 0.5, 0.1667, 0.5003], ["Si", 0.6667, 0.5, 0.5003], ["Si", 0.8333, 0.8333, 0.5003], ["Si", 0.6667, 1.0, 0.5003], ["Si", 0.8333, 0.3333, 0.5003], ["Si", 0.0, 0.6667, 0.5003], ["Si", 0.0, 0.1667, 0.5003], ["C", 0.1667, 0.6667, 0.4862], ["C", 0.3333, 0.0, 0.4862], ["C", 0.1667, 0.1667, 0.4862], ["C", 0.3333, 0.5, 0.4862], ["C", 0.5, 0.8333, 0.4862], ["C", 0.5, 0.3333, 0.4862], ["C", 0.6667, 0.6667, 0.4862], ["C", 0.8333, 0.0, 0.4862], ["C", 0.6667, 0.1667, 0.4862], ["C", 0.8333, 0.5, 0.4862], ["C", 0.0, 0.8333, 0.4862], ["C", 0.0, 0.3333, 0.4862], ["Si", 0.1667, 0.6667, 0.444], ["Si", 0.3333, 0.0, 0.444], ["Si", 0.1667, 0.1667, 0.444], ["Si", 0.3333, 0.5, 0.444], ["Si", 0.5, 0.8333, 0.444], ["Si", 0.5, 0.3333, 0.444], ["Si", 0.6667, 0.6667, 0.444], ["Si", 0.8333, 0.0, 0.444], ["Si", 0.6667, 0.1667, 0.444], ["Si", 0.8333, 0.5, 0.444], ["Si", 0.0, 0.8333, 0.444], ["Si", 0.0, 0.3333, 0.444], ["C", 1.0, 0.5, 0.4301], ["C", 0.1667, 0.8333, 0.4301], ["C", 0.0, 0.0, 0.4301], ["C", 0.1667, 0.3333, 0.4301], ["C", 0.3333, 0.6667, 0.4301], ["C", 0.3333, 0.1667, 0.4301], ["C", 0.5, 0.5, 0.4301], ["C", 0.6667, 0.8333, 0.4301], ["C", 0.5, 1.0, 0.4301], ["C", 0.6667, 0.3333, 0.4301], ["C", 0.8333, 0.6667, 0.4301], ["C", 0.8333, 0.1667, 0.4301], ["Si", 1.0, 0.5, 0.3877], ["Si", 0.1667, 0.8333, 0.3877], ["Si", 0.0, 0.0, 0.3877], ["Si", 0.1667, 0.3333, 0.3877], ["Si", 0.3333, 0.6667, 0.3877], ["Si", 0.3333, 0.1667, 0.3877], ["Si", 0.5, 0.5, 0.3877], ["Si", 0.6667, 0.8333, 0.3877], ["Si", 0.5, 1.0, 0.3877], ["Si", 0.6667, 0.3333, 0.3877], ["Si", 0.8333, 0.6667, 0.3877], ["Si", 0.8333, 0.1667, 0.3877], ["C", 0.1667, 0.6667, 0.3736], ["C", 0.3333, 0.0, 0.3736], ["C", 0.1667, 0.1667, 0.3736], ["C", 0.3333, 0.5, 0.3736], ["C", 0.5, 0.8333, 0.3736], ["C", 0.5, 0.3333, 0.3736], ["C", 0.6667, 0.6667, 0.3736], ["C", 0.8333, 0.0, 0.3736], ["C", 0.6667, 0.1667, 0.3736], ["C", 0.8333, 0.5, 0.3736], ["C", 0.0, 0.8333, 0.3736], ["C", 0.0, 0.3333, 0.3736], ["H", 0.1667, 0.6667, 0.3497], ["H", 0.3333, 0.0, 0.3497], ["H", 0.1667, 0.1667, 0.3497], ["H", 0.3333, 0.5, 0.3497], ["H", 0.5, 0.8333, 0.3497], ["H", 0.5, 0.3333, 0.3497], ["H", 0.6667, 0.6667, 0.3497], ["H", 0.8333, 0.0, 0.3497], ["H", 0.6667, 0.1667, 0.3497], ["H", 0.8333, 0.5, 0.3497], ["H", 0.0, 0.8333, 0.3497], ["H", 0.0, 0.3333, 0.3497], ["Si", 0.0026, 0.4985, 0.0001], ["Si", 0.166, 0.8302, 0.0004], ["Si", 0.0058, 0.9996, 0.9986], ["Si", 0.1609, 0.3282, 0.0004], ["Si", 0.3323, 0.661, 0.0], ["Si", 0.3302, 0.1695, 0.0001], ["Si", 0.503, 0.5012, 0.0011], ["Si", 0.6615, 0.8347, 0.9971], ["Si", 0.5005, 0.001, 0.9992], ["Si", 0.6626, 0.3314, 0.0003], ["Si", 0.8336, 0.6699, 0.9997], ["Si", 0.8319, 0.17, 0.9988], ["C", 0.168, 0.6651, 0.0143], ["C", 0.3323, 0.0009, 0.0128], ["C", 0.1645, 0.1657, 0.0148], ["C", 0.3318, 0.4958, 0.0138], ["C", 0.4956, 0.8316, 0.0137], ["C", 0.499, 0.3333, 0.0149], ["C", 0.6662, 0.6698, 0.0137], ["C", 0.8338, 0.0001, 0.0112], ["C", 0.665, 0.166, 0.0142], ["C", 0.8328, 0.4991, 0.0127], ["C", 0.0011, 0.833, 0.0147], ["C", 0.9978, 0.3317, 0.0148], ["Si", 0.1674, 0.6667, 0.0563], ["Si", 0.3334, 0.0004, 0.0557], ["Si", 0.1662, 0.1665, 0.0564], ["Si", 0.3331, 0.4993, 0.0562], ["Si", 0.4994, 0.8332, 0.0558], ["Si", 0.4999, 0.3335, 0.0565], ["Si", 0.6671, 0.6682, 0.0558], ["Si", 0.8337, 0.0001, 0.0548], ["Si", 0.6667, 0.1667, 0.0561], ["Si", 0.8335, 0.4999, 0.0556], ["Si", 0.0005, 0.8339, 0.0562], ["Si", 0.9995, 0.3329, 0.0564], ["C", 0.1667, 0.5, 0.0703], ["C", 0.3333, 0.8333, 0.0703], ["C", 0.1667, 1.0, 0.0703], ["C", 0.3333, 0.3333, 0.0703], ["C", 0.5, 0.6667, 0.0703], ["C", 0.5, 0.1667, 0.0703], ["C", 0.6667, 0.5, 0.0703], ["C", 0.8333, 0.8333, 0.0703], ["C", 0.6667, 1.0, 0.0703], ["C", 0.8333, 0.3333, 0.0703], ["C", 0.0, 0.6667, 0.0703], ["C", 0.0, 0.1667, 0.0703], ["Si", 0.1667, 0.5, 0.1126], ["Si", 0.3333, 0.8333, 0.1126], ["Si", 0.1667, 1.0, 0.1126], ["Si", 0.3333, 0.3333, 0.1126], ["Si", 0.5, 0.6667, 0.1126], ["Si", 0.5, 0.1667, 0.1126], ["Si", 0.6667, 0.5, 0.1126], ["Si", 0.8333, 0.8333, 0.1126], ["Si", 0.6667, 1.0, 0.1126], ["Si", 0.8333, 0.3333, 0.1126], ["Si", 0.0, 0.6667, 0.1126], ["Si", 0.0, 0.1667, 0.1126], ["C", 0.1667, 0.6667, 0.1267], ["C", 0.3333, 0.0, 0.1267], ["C", 0.1667, 0.1667, 0.1267], ["C", 0.3333, 0.5, 0.1267], ["C", 0.5, 0.8333, 0.1267], ["C", 0.5, 0.3333, 0.1267], ["C", 0.6667, 0.6667, 0.1267], ["C", 0.8333, 0.0, 0.1267], ["C", 0.6667, 0.1667, 0.1267], ["C", 0.8333, 0.5, 0.1267], ["C", 0.0, 0.8333, 0.1267], ["C", 0.0, 0.3333, 0.1267], ["Si", 0.1667, 0.6667, 0.169], ["Si", 0.3333, 0.0, 0.169], ["Si", 0.1667, 0.1667, 0.169], ["Si", 0.3333, 0.5, 0.169], ["Si", 0.5, 0.8333, 0.169], ["Si", 0.5, 0.3333, 0.169], ["Si", 0.6667, 0.6667, 0.169], ["Si", 0.8333, 0.0, 0.169], ["Si", 0.6667, 0.1667, 0.169], ["Si", 0.8333, 0.5, 0.169], ["Si", 0.0, 0.8333, 0.169], ["Si", 0.0, 0.3333, 0.169], ["C", 1.0, 0.5, 0.1829], ["C", 0.1667, 0.8333, 0.1829], ["C", 0.0, 0.0, 0.1829], ["C", 0.1667, 0.3333, 0.1829], ["C", 0.3333, 0.6667, 0.1829], ["C", 0.3333, 0.1667, 0.1829], ["C", 0.5, 0.5, 0.1829], ["C", 0.6667, 0.8333, 0.1829], ["C", 0.5, 1.0, 0.1829], ["C", 0.6667, 0.3333, 0.1829], ["C", 0.8333, 0.6667, 0.1829], ["C", 0.8333, 0.1667, 0.1829], ["Si", 1.0, 0.5, 0.2253], ["Si", 0.1667, 0.8333, 0.2253], ["Si", 0.0, 0.0, 0.2253], ["Si", 0.1667, 0.3333, 0.2253], ["Si", 0.3333, 0.6667, 0.2253], ["Si", 0.3333, 0.1667, 0.2253], ["Si", 0.5, 0.5, 0.2253], ["Si", 0.6667, 0.8333, 0.2253], ["Si", 0.5, 1.0, 0.2253], ["Si", 0.6667, 0.3333, 0.2253], ["Si", 0.8333, 0.6667, 0.2253], ["Si", 0.8333, 0.1667, 0.2253], ["C", 0.1667, 0.6667, 0.2394], ["C", 0.3333, 0.0, 0.2394], ["C", 0.1667, 0.1667, 0.2394], ["C", 0.3333, 0.5, 0.2394], ["C", 0.5, 0.8333, 0.2394], ["C", 0.5, 0.3333, 0.2394], ["C", 0.6667, 0.6667, 0.2394], ["C", 0.8333, 0.0, 0.2394], ["C", 0.6667, 0.1667, 0.2394], ["C", 0.8333, 0.5, 0.2394], ["C", 0.0, 0.8333, 0.2394], ["C", 0.0, 0.3333, 0.2394], ["H", 0.1667, 0.6667, 0.2633], ["H", 0.3333, 0.0, 0.2633], ["H", 0.1667, 0.1667, 0.2633], ["H", 0.3333, 0.5, 0.2633], ["H", 0.5, 0.8333, 0.2633], ["H", 0.5, 0.3333, 0.2633], ["H", 0.6667, 0.6667, 0.2633], ["H", 0.8333, 0.0, 0.2633], ["H", 0.6667, 0.1667, 0.2633], ["H", 0.8333, 0.5, 0.2633], ["H", 0.0, 0.8333, 0.2633], ["H", 0.0, 0.3333, 0.2633], ["O", 0.4179, 0.5306, 0.6961], ["Al", 0.1691, 0.0517, 0.6774], ["Al", 0.8482, 0.8414, 0.6792], ["O", 0.3313, 0.6736, 0.6515], ["Al", 0.0365, 0.9577, 0.741], ["Al", 0.8143, 0.7264, 0.8907], ["O", 0.4677, 0.8452, 0.6941], ["O", 0.7221, 0.6559, 0.6975], ["O", 0.985, 0.9917, 0.7804], ["Al", 0.9933, 0.3309, 0.9393], ["Ge", 0.5803, 0.2645, 0.833], ["O", 0.5856, 0.1536, 0.8612], ["O", 0.6311, 0.8331, 0.9619], ["O", 0.4949, 0.9842, 0.6489], ["O", 0.133, 0.4956, 0.9142], ["O", 0.9841, 0.6494, 0.8081], ["O", 0.208, 0.2236, 0.6952], ["O", 0.5082, 0.4801, 0.6484], ["O", 0.5068, 0.4977, 0.9641], ["Al", 0.4809, 0.328, 0.9428], ["Al", 0.3991, 0.5408, 0.938], ["O", 0.7378, 0.9766, 0.8135], ["Al", 0.1093, 0.4988, 0.875], ["Al", 0.3448, 0.365, 0.6707], ["O", 0.1533, 0.8075, 0.9638], ["O", 0.3369, 0.0386, 0.695], ["O", 0.1968, 0.717, 0.6956], ["O", 0.4, 0.2294, 0.8536], ["Ge", 0.798, 0.1368, 0.7959], ["O", 0.2292, 0.664, 0.8568], ["Ge", 0.952, 0.6013, 0.7694], ["O", 0.2666, 0.9474, 0.8756], ["O", 0.4439, 0.7898, 0.7992], ["O", 0.844, 0.7895, 0.821], ["Al", 0.6515, 0.1816, 0.9379], ["O", 0.1773, 0.3494, 0.751], ["Al", 0.1757, 0.1936, 0.9356], ["O", 0.0165, 0.6614, 0.9215], ["O", 0.5152, 0.0086, 0.9627], ["O", 0.1397, 0.3114, 0.9638], ["Al", 0.0929, 0.2847, 0.7133], ["O", 0.9968, 0.987, 0.6511], ["O", 0.7033, 0.2363, 0.8041], ["Ge", 0.5603, 0.552, 0.7216], ["Al", 0.1101, 0.1811, 0.7715], ["O", 0.6974, 0.45, 0.8358], ["O", 0.7312, 0.5452, 0.9031], ["Al", 0.1688, 0.6553, 0.9392], ["O", 0.8182, 0.078, 0.8658], ["O", 0.5008, 0.8639, 0.868], ["O", 0.2188, 0.5147, 0.8023], ["O", 0.774, 0.473, 0.7626], ["O", 0.8296, 0.1978, 0.9628], ["O", 0.6462, 0.9236, 0.7481], ["O", 0.3486, 0.3676, 0.9231], ["Al", 0.329, 0.6423, 0.6983], ["Al", 0.2073, 0.5208, 0.7615], ["O", 0.1989, 0.3533, 0.6485], ["Al", 0.5283, 0.7102, 0.8749], ["O", 0.0638, 0.5498, 0.7537], ["O", 0.8445, 0.6894, 0.9642], ["O", 0.2066, 0.0979, 0.9054], ["Al", 0.6986, 0.2889, 0.7651], ["Al", 0.1408, 0.3452, 0.8201], ["O", 0.993, 0.7828, 0.7611], ["O", 0.1777, 0.9558, 0.8151], ["O", 0.3175, 0.1786, 0.6498], ["Al", 0.8044, 0.0744, 0.7279], ["Ge", 0.5065, 0.187, 0.7053], ["O", 0.5105, 0.2154, 0.9168], ["O", 0.0305, 0.4966, 0.9641], ["Al", 0.8128, 0.2891, 0.6768], ["O", 0.986, 0.2405, 0.7985], ["Al", 0.0866, 0.9328, 0.8817], ["O", 0.8285, 0.3342, 0.9199], ["Al", 0.5171, 0.8634, 0.9358], ["Al", 0.0476, 0.5452, 0.6893], ["O", 0.9095, 0.2398, 0.7032], ["Al", 0.0006, 0.8166, 0.9454], ["Al", 0.6468, 0.043, 0.8755], ["O", 0.9542, 0.7413, 0.8663], ["O", 0.3725, 0.9272, 0.7575], ["Ge", 0.8698, 0.5038, 0.9054], ["O", 0.1554, 0.471, 0.7017], ["O", 0.9365, 0.49, 0.8686], ["O", 0.0263, 0.2057, 0.916], ["O", 0.3618, 0.6629, 0.7424], ["O", 0.6338, 0.316, 0.9637], ["O", 0.3268, 0.193, 0.9639], ["O", 0.8335, 0.6705, 0.6505], ["Al", 0.8245, 0.925, 0.8416], ["O", 0.0182, 0.9122, 0.7018], ["O", 0.7951, 0.1469, 0.6498], ["Al", 0.3231, 0.8211, 0.8798], ["O", 0.4269, 0.5876, 0.8483], ["O", 0.7692, 0.9527, 0.6956], ["O", 0.6294, 0.0306, 0.9147], ["O", 0.5459, 0.3671, 0.6963], ["O", 0.4973, 0.6882, 0.914], ["O", 0.986, 0.103, 0.7359], ["Al", 0.9976, 0.165, 0.878], ["Al", 0.3694, 0.0808, 0.7666], ["O", 0.189, 0.8724, 0.6503], ["O", 0.9952, 0.474, 0.6511], ["Ge", 0.0022, 0.8568, 0.8005], ["O", 0.2195, 0.0924, 0.754], ["O", 0.7893, 0.1897, 0.7575], ["O", 0.0203, 0.0297, 0.8585], ["O", 0.2179, 0.2453, 0.8068], ["O", 0.3252, 0.6397, 0.9624], ["O", 0.854, 0.4671, 0.6949], ["O", 0.3282, 0.7977, 0.919], ["Al", 0.8787, 0.5894, 0.8412], ["O", 0.0415, 0.9986, 0.9627], ["Al", 0.7243, 0.5069, 0.6753], ["Al", 0.3484, 0.6591, 0.8252], ["Al", 0.3235, 0.8726, 0.6757], ["O", 0.7166, 0.7904, 0.871], ["O", 0.6922, 0.3486, 0.6501], ["Ge", 0.6291, 0.9536, 0.6728], ["Ge", 0.4692, 0.8364, 0.7614], ["Al", 0.3774, 0.137, 0.8884], ["O", 0.5295, 0.21, 0.7452], ["Al", 0.2831, 0.1408, 0.8229], ["O", 0.951, 0.8664, 0.9119], ["O", 0.6432, 0.1474, 0.695], ["O", 0.0952, 0.3399, 0.8582], ["O", 0.4429, 0.1796, 0.8017], ["O", 0.668, 0.835, 0.6488]]}, "definitions": "The barrier for holes is the channel's valence edge less the insulator's, and that for electrons is the insulator's conduction edge less the channel's. By our own rule, the glass's valence edge passes over one filled level for every 20 anions, which in oxides usually puts it 0.2 to 0.7 eV under the highest, and with nitrogen can put it further. Its conduction edge passes over up to as many empty levels that are spread over fewer than ten atoms.", "run_times": ["r²SCAN and HSE06 on the channel's crystal (8 atoms): 8 s on 16 vCPUs (Intel Xeon).", "melt, quench and vibrations of the glass with PET-MAD, 6 runs (117 atoms): 2,836 to 7,201 s each on 4 vCPUs (AMD EPYC).", "r²SCAN relaxation of the glass in the DFT code, 6 runs (117 atoms): 116 to 403 s each on 16 vCPUs (AMD EPYC, Intel Xeon).", "levels of the glass in the DFT code, once with HSE06 and twice with dielectric-dependent PBE0, 6 runs (117 atoms): 180 to 620 s each on 16 vCPUs (AMD EPYC, Intel Xeon).", "melt and quench of the insulator on the channel with PET-MAD, 10 runs (297 atoms): 915 to 1,976 s each on 16 vCPUs (AMD EPYC, Intel Xeon).", "r²SCAN relaxation of the stack in the DFT code, 10 runs (393 atoms): 153 to 537 s each on 16 vCPUs (AMD EPYC, Intel Xeon)."]}